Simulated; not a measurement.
{"formula": "NbFe4Au", "space_group": "F-43m", "property": "relaxed structure and formation energy", "method": {"name": "r²SCAN", "program": "our DFT code", "known_error": "On magnetic metals in our tests, it missed measured formation enthalpies by 0.08 eV per atom and volumes by 2% on average. Its competing phases and elements may have used one too. Put on one zero, their energies agreed within 0.13 meV per atom in nine of ten, but about one magnetic run in fifty ended in another state."}, "notes": ["A learned potential took the relaxation's first steps, and DFT finished it. No distortion of lower symmetry was looked for, except any that an order of spins or orbitals brings, so the crystal may be unstable against one.", "The values with spin–orbit coupling rest on a further run, with no atom moved and the spins started along c. All the others leave it out. In our tests on six compounds, our DFT code and VASP differed by 0.01 eV per atom on average in the coupling's effect on the formation energy.", "The hull is built from a list of measured and predicted phases of these elements, in the same method. Most of those were relaxed by a learned potential and then loosely by DFT, which in a few left the potential's cell as it was.", "In our tests the cohesive energies of 22 transition metals missed by 0.4 eV per atom on average, and a compound carries its elements' errors in proportion.", "The states at the Fermi level are averaged over about 0.1 eV.", "The formation energy is relative to bcc Nb, ferromagnetic bcc Fe and fcc Au.", "Our list of phases has no other structure of this formula, so none was compared.", "r²SCAN puts the magnetic metals Cr, Fe and Co too low in energy beside many of their compounds, so one that has been made can seem unstable, most of all where that element is among its competing phases. In our tests, the formation energies of CoSb, Co₂P, Zr₂Co, HfCo₂, FeGe, FeSi and Cr₃Si lay about 0.1 to 0.2 eV per atom above measured ones, but those of Pt's alloys with Cr or Fe (CrPt₃, FePt, FePt₃ and Fe₃Pt) lay about as far below.", "r²SCAN can give a metal moments that are too large, or that the real one lacks, and can choose the wrong order."], "structure": {"cell": {"a": 6.87}, "sites": [["Nb", "4a", 0, 0, 0], ["Fe", "16e", 0.6261, 0.6261, 0.6261], ["Au", "4c", 0.25, 0.25, 0.25]], "relaxed_in": "r²SCAN", "before_relaxation": {"source": "a calculated one from the Open Quantum Materials Database", "space_group": "F-43m", "cell": {"a": 6.79}, "sites": [["Nb", "4a", 0, 0, 0], ["Fe", "16e", 0.6247, 0.6247, 0.6247], ["Au", "4c", 0.25, 0.25, 0.25]]}}, "values": {"formation_energy_eV_per_atom": -0.026, "energy_above_hull_meV_per_atom": 35, "cohesive_energy_eV_per_atom": 4.78, "band_gap_eV": 0.0, "states_at_fermi_level_per_eV_per_atom": 0.95, "unenhanced_sommerfeld_coefficient_mJ_per_K2_per_mol_of_atoms": 2.23, "density_g_per_cm3": 10.51, "volume_Å3_per_atom": 13.51, "magnetic_order": "ferrimagnetic", "kind_of_order_is_decided_in_this_method": true, "net_moment_μB_per_formula_unit": 8.61, "formation_energy_with_spin_orbit_eV_per_atom": -0.039, "band_gap_with_spin_orbit_eV": 0.0, "states_at_fermi_level_with_spin_orbit_per_eV_per_atom": 0.95, "dimensions_of_bonding": 3, "is_polar": false, "nearest_neighbours_Å": {"Fe–Fe": 2.41, "Fe–Au": 2.85, "Nb–Fe": 2.85}, "neighbours": {"Nb": "12 Fe at 2.85 Å and 4 Au at 2.98 Å", "Fe": "6 Fe (3 at 2.41 and 3 at 2.45 Å), 3 Nb at 2.85 Å and 3 Au at 2.85 Å [icosahedron]", "Au": "12 Fe at 2.85 Å and 4 Nb at 2.98 Å"}, "lowest_mixture_of_other_formulas": [{"formula": "Fe", "share_of_atoms": 0.667}, {"formula": "Nb3Au2", "space_group": "I4/mmm", "share_of_atoms": 0.208, "formation_energy_eV_per_atom": -0.193, "structure_is_from": "the Materials Project"}, {"formula": "NbAu2", "space_group": "P6/mmm", "share_of_atoms": 0.125, "formation_energy_eV_per_atom": -0.168, "structure_is_from": "the Materials Project"}], "energy_above_that_mixture_meV_per_atom": 35}, "notes_on_the_results": {"notes": ["The relaxed crystal is itself among the listed phases, one from OQMD."]}, "run_times": {"relaxation_and_ground_state": ["The learned potential PET-OMat, first guess at the structure, which DFT may not use (6 atoms): 9 s on 4 vCPUs (AMD EPYC).", "Our DFT code, r²SCAN single point, 6 runs (spin-polarised): from 8 s (6 atoms, 5×5×5 k-mesh) to 1.8 min (6 atoms, 8×8×8 k-mesh, light settings) on 4 vCPUs, summing to 4.1 min.", "Our DFT code, r²SCAN relaxation, 2 runs (6 atoms, 8×8×8 k-mesh, spin-polarised): 10 s (5 steps) and 40 s (7 steps) on 4 vCPUs (AMD EPYC 9R45).", "Our DFT code, r²SCAN relaxation (6 atoms, 1,152 k-points, spin-polarised, 7 steps): 59 s on 16 vCPUs (Intel Xeon).", "Our DFT code, r²SCAN single point, 8 runs: from 4 s (6 atoms, 8×8×8 k-mesh, light settings) to 52 s (12 atoms, 256 k-points, spin-polarised, light settings) on 4 vCPUs, summing to 3.2 min.", "Our DFT code, r²SCAN single point (12 atoms, 256 k-points, spin-polarised, light settings): 33 s on 16 vCPUs (Intel Xeon).", "Our DFT code, r²SCAN single point with band energies (6 atoms, 10×10×10 k-mesh, bands at 108 k-points, spin-polarised): 27 s on 4 vCPUs (Intel Xeon 6975P-C).", "Our DFT code, r²SCAN single point with density of states (6 atoms, 6×6×6 k-mesh, 12×12×12 k-mesh for the density of states, spin-polarised): 11 s on 4 vCPUs (Intel Xeon 6975P-C).", "Our DFT code, r²SCAN+SOC single point with density of states (6 atoms, 6×6×6 k-mesh, 12×12×12 k-mesh for the density of states): 3.0 min on 4 vCPUs (Intel Xeon).", "Together these used 72 vCPU-minutes."]}}